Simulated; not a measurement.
{"formula": "KAgScCl5", "space_group": "C2/c", "property": "electric field gradients and quadrupole couplings", "method": {"name": "r²SCAN+rVV10", "program": "dft", "known_error": "In our tests on 74 crystals, 83 quadrupole couplings of various elements lay typically 10% from the measured ones, and within 25% four times in five, though small ones can be far off."}, "notes": ["The gradients are for atoms at rest. Vzz is the tensor's principal value of largest size. A coupling is the size of eQVzz/h, for the isotope's tabulated quadrupole moment Q (Stone, IAEA, INDC(NDS)-0833, 2021). A site's number counts its element's sites in the structure's order.", "The remaining notes are on the crystal's structure and ground state.", "r²SCAN+rVV10 puts Cu's and Ag's filled d levels too high, so such a compound's gap is typically 1 to 2 eV too narrow, and can close."], "caution": "Some of these results are doubtful; see the notes after them.", "structure": {"cell": {"a": 8.028, "b": 11.784, "c": 9.293, "beta": 105.87}, "sites": [["K", "4e", 0, 0.3555, 0.25], ["Ag", "4e", 0, 0.6655, 0.25], ["Sc", "4a", 0, 0, 0], ["Cl", "4e", 0, 0.0825, 0.25], ["Cl", "8f", 0.1158, 0.1853, 0.5997], ["Cl", "8f", 0.1963, 0.4364, 0.9734]], "relaxed_in": "r²SCAN+rVV10", "starting_structure": "a calculated one from the Alexandria database"}, "values": {"sites": {"K": {"Vzz_1e21_V_per_m2": -1.88, "asymmetry": 0.4, "isotope": "39K", "quadrupole_coupling_size_MHz": 2.74, "highest_NQR_line_MHz": 1.41}, "Ag": {"Vzz_1e21_V_per_m2": 5.65, "asymmetry": 0.62}, "Sc": {"Vzz_1e21_V_per_m2": 2.09, "asymmetry": 0.8, "isotope": "45Sc", "quadrupole_coupling_size_MHz": 11.1, "highest_NQR_line_MHz": 2.22}, "Cl1": {"Vzz_1e21_V_per_m2": 7.33, "asymmetry": 0.52, "Vzz_axis": "along c", "isotope": "35Cl", "quadrupole_coupling_size_MHz": 14.5, "highest_NQR_line_MHz": 7.55}, "Cl2": {"Vzz_1e21_V_per_m2": 7.23, "asymmetry": 0.12, "Vzz_axis": "at 20° to its shortest bond (to Sc)", "isotope": "35Cl", "quadrupole_coupling_size_MHz": 14.3, "highest_NQR_line_MHz": 7.16}, "Cl3": {"Vzz_1e21_V_per_m2": 7.37, "asymmetry": 0.72, "Vzz_axis": "at 32° to its shortest bond (to Sc)", "isotope": "35Cl", "quadrupole_coupling_size_MHz": 14.6, "highest_NQR_line_MHz": 7.88}}}, "ground_state": {"method": "r²SCAN+rVV10", "program": "dft", "energy_above_hull_meV_per_atom": 41, "magnetic_order": "none"}, "notes_on_the_results": {"notes": ["By Löwdin's projections, Cl1's p orbital along the axis of Vzz holds 1.75 electrons, and the two across it 1.89 each on average; Cl2's p orbital along the axis of Vzz holds 1.78 electrons, and the two across it 1.90 each on average; Cl3's p orbital along the axis of Vzz holds 1.78 electrons, and the two across it 1.90 each on average. These counts move charge from anions to cations, so they compare only between sites with like neighbours, and to about 0.03 electron. In our tests an imbalance of under 0.2 electron followed the gradient poorly.", "Where the asymmetry is near 1, Vzz's sign and axis say little."]}, "run_times": {"this_property": ["r²SCAN+rVV10 single point with electric field gradients (16 atoms, 96 k-points): 9 s on 16 vCPUs (AMD EPYC).", "r²SCAN+rVV10 single point (16 atoms, 96 k-points): 7 s on 16 vCPUs (AMD EPYC).", "Together these used 4.3 vCPU-minutes."]}}